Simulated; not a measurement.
{"formula": "Rb4LiZn3F12", "space_group": "Im-3m", "property": "relaxed structure and formation energy", "method": {"name": "r²SCAN", "program": "dft", "known_error": "On oxides and halides in our tests, it missed measured formation enthalpies by 0.07 eV per atom and volumes by 1% on average. Its competing phases and elements may have used any of our builds. Put on one zero, their energies agreed within 0.13 meV per atom in nine of ten, but about one magnetic run in fifty ended in another state."}, "notes": ["A learned potential took the relaxation's first steps, and DFT finished it. No distortion of lower symmetry was looked for, except any that an order of spins or orbitals brings, so the crystal may be unstable against one.", "The hull is built from a list of measured and predicted phases of these elements, in the same method. Most of those were relaxed by a learned potential and then loosely by DFT, which in a few left the potential's cell as it was.", "The states at the Fermi level are averaged over about 0.1 eV.", "A label such as F1 counts that element's sites, in the structure's order.", "The formation energy is relative to bcc Rb, bcc Li, hcp Zn and F₂ molecules.", "Our list of phases has no other structure of this formula, so none was compared.", "Without a U, r²SCAN can turn an insulating oxide or halide with moments into a metal.", "r²SCAN can give a metal moments that are too large, or that the real one lacks, and can choose the wrong order."], "caution": "Some of these results are doubtful; see the notes after them.", "values": {"formation_energy_eV_per_atom": -2.75, "energy_above_hull_meV_per_atom": 0, "cohesive_energy_eV_per_atom": 3.73, "band_gap_eV": 0.0, "states_at_fermi_level_per_eV_per_atom": 0.3, "unenhanced_sommerfeld_coefficient_mJ_per_K2_per_mol_of_atoms": 0.7, "density_g_per_cm3": 4.66, "volume_Å3_per_atom": 13.78, "magnetic_order": "ferromagnetic", "kind_of_order_is_decided_in_this_method": true, "net_moment_μB_per_formula_unit": 1.0, "dimensions_of_bonding": 3, "is_polar": false, "nearest_neighbours_Å": {"Zn–F": 1.94, "Li–F": 2.16, "Rb–F": 2.9}, "neighbours": {"Rb": "12 F at 2.90 Å [RbF₁₂ cuboctahedron]", "Li": "6 F at 2.16 Å [LiF₆ octahedron]", "Zn": "6 F (2 at 1.94 and 4 at 2.05 Å) [ZnF₆ octahedron]", "F1": "2 Zn at 2.05 Å (180° apart) and 4 Rb at 2.90 Å", "F2": "1 Zn at 1.94 Å, 1 Li at 2.16 Å and 4 Rb at 2.90 Å"}, "shortest_distances_of_other_pairs_Å": {"Rb–Li": 3.55, "Rb–Zn": 3.55}, "lowest_mixture_of_other_formulas": [{"formula": "Rb2LiZnF6", "space_group": "R-3m", "share_of_atoms": 0.5, "formation_energy_eV_per_atom": -2.664, "structure_is_by_analogy": true}, {"formula": "RbZnF3", "space_group": "Pm-3m", "share_of_atoms": 0.5, "formation_energy_eV_per_atom": -2.817, "structure_is_by_analogy": true}], "energy_above_that_mixture_meV_per_atom": -10}, "structure": {"cell": {"a": 8.199}, "sites": [["Rb", "8c", 0.25, 0.25, 0.25], ["Li", "2a", 0, 0, 0], ["Zn", "6b", 0, 0.5, 0.5], ["F", "12d", 0.25, 0, 0.5], ["F", "12e", 0.2637, 0, 0]], "relaxed_in": "r²SCAN", "before_relaxation": {"source": "a calculated one from the Alexandria database", "space_group": "Im-3m", "cell": {"a": 8.369}, "sites": [["Rb", "8c", 0.25, 0.25, 0.25], ["Li", "2a", 0, 0, 0], ["Zn", "6b", 0, 0.5, 0.5], ["F", "12d", 0.25, 0, 0.5], ["F", "12e", 0.2637, 0, 0]]}}, "notes_on_the_results": {"notes": ["Through its 6 F, Li shares corners with 6 Zn. Through its 6 F, Zn shares corners with 2 Li and 4 Zn (Zn–F–Zn 180°). That count leaves out Rb.", "The relaxed crystal is itself among the listed phases, one from Alexandria.", "Its Fermi level lies about 0.2 eV below a gap of about 5.8 eV, with 1 hole between them for every 20 atoms. A functional without exact exchange, or a high symmetry, can spread out a carrier that the real crystal traps."]}, "run_times": {"relaxation_and_ground_state": ["The learned potential PET-MAD, first guess at the structure, which DFT may not use (20 atoms): 11 s on 4 vCPUs (Intel Xeon).", "r²SCAN single point, 7 runs: from 3 s (20 atoms, 4×4×4 k-mesh, light settings) to 27 s (40 atoms, 32 k-points, spin-polarised, light settings) on 4 vCPUs, summing to 99 s.", "r²SCAN single point, 2 runs (spin-polarised): 11 s (40 atoms, 32 k-points, light settings) and 16 s (20 atoms, 7×7×7 k-mesh) on 16 vCPUs (Intel Xeon).", "r²SCAN relaxation (20 atoms, 6×6×6 k-mesh, spin-polarised, 4 steps): 20 s on 16 vCPUs (Intel Xeon).", "r²SCAN single point with band energies, 2 runs (20 atoms, 7×7×7 k-mesh, spin-polarised): 11 s (bands at 50 k-points) and 11 s (bands at 4 k-points) on 16 vCPUs.", "Together these used 26 vCPU-minutes."]}}